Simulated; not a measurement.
{"formula": "Pd3B", "space_group": "Imm2", "property": "orbital make-up of the electronic states", "method": {"name": "r²SCAN, with Löwdin's projections of the states", "program": "our DFT code", "known_error": "In our tests on 61 crystals, our DFT code and VASP agreed within 0.05 eV on a centre and 1 point on a share nine times in ten, but another choice of orbitals often changes a share by 10 to 60% of itself, and typically moves a centre by 0.1 eV, or by 0.3 for an early metal's d and 0.7 for a metal's p."}, "notes": ["Our DFT code projects the states on free atoms' orbitals, made orthogonal by Löwdin's method, and our own script averages over energy, so counts and shares are approximate.", "A shell's centre is the mean energy of the middle 80% of its filled states, over all its element's atoms, and its marks are the means around their 10% and 90% points. Its count includes its share of the bonds, so a formally empty shell has one too.", "Energies are from the Fermi level, and states are counted down to −12 eV, or −17 for B 2p. A shell may have gaps between its marks, so its centre is a mean and needn't be a level. Weight in a distant band can pull a mark far out, and the centre too.", "Densities of states are of both spins, and are converged to about 5%, except beside narrow peaks and in dips. Those at the Fermi level are averaged over about 0.1 eV, so beside a steep edge they take in its tail.", "The rest of the states lies in shells that aren't named, such as most elements' outer s, or in no orbital, as between the atoms. Most metals' empty p shells aren't projected on, so their neighbours' counts and shares take in part of that weight."], "values": {"filled_shells": {"Pd 4d": {"electrons_per_atom": 9.2, "centre_eV": -3.21, "lower_mark_eV": -5.6, "upper_mark_eV": -1.2}, "B 2p": {"electrons_per_atom": 2.2, "centre_eV": -4.99, "lower_mark_eV": -6.6, "upper_mark_eV": -1.6}}, "states_at_the_fermi_level_per_eV_per_atom": 0.3, "mean_states_per_eV_per_atom_in_ranges_from_the_fermi_level": {"−1.5 to 0 eV": 0.83, "−0.3 to 0 eV": 0.37, "0 to 0.3 eV": 0.29, "0 to 1.5 eV": 0.3}, "shares_at_the_fermi_level_percent": {"Pd 4d": 55, "B 2p": 18, "the rest": 27}, "states_at_the_fermi_level_per_eV_per_atom_of_its_element": {"Pd 4d": 0.22, "B 2p": 0.22}}, "structure": {"cell": {"a": 2.833, "b": 7.741, "c": 4.778}, "sites": [["Pd", "2a", 0, 0, 0], ["Pd", "4d", 0, 0.1813, 0.4999], ["B", "2b", 0, 0.5, 0.1677]], "relaxed_in": "r²SCAN", "starting_structure": "a calculated one from the Alexandria database"}, "ground_state": {"method": "r²SCAN", "program": "our DFT code", "energy_above_hull_meV_per_atom": 43, "magnetic_order": "none"}, "notes_on_the_results": {"notes": ["Within 1.5 eV of the Fermi level the density of states, per eV and atom and averaged over about 0.1 eV, is highest (1.67) at −1.25 eV. Within 1.5 eV of the Fermi level it is lowest (0.27) at +0.95 eV.", "The remaining notes are on the crystal's structure and ground state.", "The crystal lies 43 meV per atom above another structure of this formula, a measured one (COD 1511295) in space group Pnma."]}, "run_times": {"this_property": ["Our DFT code, r²SCAN single point with density of states (4 atoms, 14×14×14 k-mesh, 27×27×27 k-mesh for the density of states): 40 s on 16 vCPUs (AMD EPYC)."]}}